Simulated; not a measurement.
{"formula": "VRh5Al4", "space_group": "P4/mmm", "property": "orbital make-up of the electronic states", "method": {"name": "r²SCAN, with Löwdin's projections of the states", "program": "our DFT code", "known_error": "In our tests on 61 crystals, our DFT code and VASP agreed within 0.05 eV on a centre and 1 point on a share nine times in ten, but another choice of orbitals often changes a share by 10 to 60% of itself, and typically moves a centre by 0.1 eV, or by 0.3 for an early metal's d and 0.7 for a metal's p."}, "notes": ["Our DFT code projects the states on free atoms' orbitals, made orthogonal by Löwdin's method, and our own script averages over energy, so counts and shares are approximate.", "A shell's centre is the mean energy of the middle 80% of its filled states, over all its element's atoms, and its marks are the means around their 10% and 90% points. Its count includes its share of the bonds, so a formally empty shell has one too.", "Energies are from the Fermi level, and states are counted down to −12 eV, or −17 for V 3d and Al 3p. A shell may have gaps between its marks, so its centre is a mean and needn't be a level. Weight in a distant band can pull a mark far out, and the centre too.", "Densities of states are of both spins, and are converged to about 5%, except beside narrow peaks and in dips. Those at the Fermi level are averaged over about 0.1 eV, so beside a steep edge they take in its tail.", "The rest of the states lies in shells that aren't named, such as most elements' outer s, or in no orbital, as between the atoms. Most metals' empty p shells aren't projected on, so their neighbours' counts and shares take in part of that weight.", "The remaining notes are on the crystal's structure and ground state.", "r²SCAN can give a metal moments that are too large, or that the real one lacks, and can choose the wrong order."], "caution": "The crystal's structure or ground state is in some doubt; see the notes after the results.", "values": {"filled_shells": {"V 3d": {"electrons_per_atom": 3.7, "centre_eV": -2.08, "lower_mark_eV": -4.5, "upper_mark_eV": -0.3}, "Rh 4d": {"electrons_per_atom": 8.5, "centre_eV": -3.4, "lower_mark_eV": -5.6, "upper_mark_eV": -1.7}, "Al 3p": {"electrons_per_atom": 2.1, "centre_eV": -4.67, "lower_mark_eV": -8.0, "upper_mark_eV": -1.6}}, "states_at_the_fermi_level_per_eV_per_atom": 0.36, "mean_states_per_eV_per_atom_in_ranges_from_the_fermi_level": {"−1.5 to 0 eV": 0.37, "−0.3 to 0 eV": 0.35, "0 to 0.3 eV": 0.41, "0 to 1.5 eV": 0.6}, "shares_at_the_fermi_level_percent": {"Rh 4d": 50, "V 3d": 30, "Al 3p": 12, "the rest": 8}, "states_at_the_fermi_level_per_eV_per_atom_of_its_element": {"V 3d": 1.09, "Rh 4d": 0.36, "Al 3p": 0.1}}, "structure": {"cell": {"a": 2.924, "c": 15.594}, "sites": [["V", "1a", 0, 0, 0], ["Rh", "1d", 0.5, 0.5, 0.5], ["Rh", "2h", 0.5, 0.5, 0.1104], ["Rh", "2h", 0.5, 0.5, 0.3065], ["Al", "2g", 0, 0, 0.2063], ["Al", "2g", 0, 0, 0.4024]], "relaxed_in": "r²SCAN", "starting_structure": "a calculated one from the Alexandria database"}, "ground_state": {"method": "r²SCAN", "program": "our DFT code", "energy_above_hull_meV_per_atom": 19, "magnetic_order": "antiferromagnetic"}, "notes_on_the_results": {"notes": ["Within 1.5 eV of the Fermi level the density of states, per eV and atom and averaged over about 0.1 eV, is highest (0.75) at +1.15 eV. Within 1.5 eV of the Fermi level it is lowest (0.31) at −0.45 eV.", "The remaining notes are on the crystal's structure and ground state.", "In its magnetic order, a distortion shifts atoms by up to 0.04 Å, which is averaged out in the structure that is given."]}, "run_times": {"this_property": ["Our DFT code, r²SCAN single point with density of states (40 atoms, 405 k-points, 2,048-point k-mesh for the density of states, spin-polarised): 39 min on 16 vCPUs (AMD EPYC)."]}}